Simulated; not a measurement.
{"formula": "C14H12ClNO2", "space_group": "P-1", "property": "electric field gradients and quadrupole couplings", "method": {"name": "r²SCAN+rVV10", "program": "dft", "known_error": "In our tests on 74 crystals, 83 quadrupole couplings of various elements lay typically 10% from the measured ones, and within 25% four times in five, though small ones can be far off."}, "notes": ["The gradients are for atoms at rest. Vzz is the tensor's principal value of largest size. A coupling is the size of eQVzz/h, for the isotope's tabulated quadrupole moment Q (Stone, IAEA, INDC(NDS)-0833, 2021). A site's number counts its element's sites in the structure's order.", "Our tests had no ²H, and no ¹⁴N in a molecule. Where water or a CH₃, NH₃ or NH₄ group turns, a measured coupling is an average, and can be far smaller.", "The remaining notes are on the crystal's structure and ground state.", "In a crystal of molecules, the gap in r²SCAN+rVV10 was typically 35 to 45% narrower than by G₀W₀ in our tests."], "caution": "Some of these results are doubtful; see the notes after them.", "values": {"sites": {"C1": {"Vzz_1e21_V_per_m2": -0.98, "asymmetry": 0.3}, "C2": {"Vzz_1e21_V_per_m2": 2.26, "asymmetry": 0.23}, "C3": {"Vzz_1e21_V_per_m2": 2.1, "asymmetry": 0.36}, "C4": {"Vzz_1e21_V_per_m2": 3.05, "asymmetry": 0.03}, "C5": {"Vzz_1e21_V_per_m2": -2.81, "asymmetry": 0.74}, "C6": {"Vzz_1e21_V_per_m2": -2.66, "asymmetry": 0.06}, "C7": {"Vzz_1e21_V_per_m2": -3.41, "asymmetry": 0.86}, "C8": {"Vzz_1e21_V_per_m2": 1.84, "asymmetry": 0.1}, "C9": {"Vzz_1e21_V_per_m2": 3.47, "asymmetry": 0.23}, "C10": {"Vzz_1e21_V_per_m2": 3.38, "asymmetry": 0.94}, "C11": {"Vzz_1e21_V_per_m2": 1.87, "asymmetry": 0.45}, "C12": {"Vzz_1e21_V_per_m2": 0.92, "asymmetry": 0.77}, "C13": {"Vzz_1e21_V_per_m2": 2.2, "asymmetry": 0.18}, "C14": {"Vzz_1e21_V_per_m2": 3.67, "asymmetry": 0.05}, "H1": {"Vzz_1e21_V_per_m2": 2.92, "asymmetry": 0.07, "isotope": "2H", "quadrupole_coupling_size_MHz": 0.202, "highest_NQR_line_MHz": 0.155}, "H2": {"Vzz_1e21_V_per_m2": 2.88, "asymmetry": 0.07, "isotope": "2H", "quadrupole_coupling_size_MHz": 0.199, "highest_NQR_line_MHz": 0.152}, "H3": {"Vzz_1e21_V_per_m2": 2.86, "asymmetry": 0.06, "isotope": "2H", "quadrupole_coupling_size_MHz": 0.197, "highest_NQR_line_MHz": 0.151}, "H4": {"Vzz_1e21_V_per_m2": 2.84, "asymmetry": 0.05, "isotope": "2H", "quadrupole_coupling_size_MHz": 0.197, "highest_NQR_line_MHz": 0.15}, "H5": {"Vzz_1e21_V_per_m2": 3.17, "asymmetry": 0.22, "isotope": "2H", "quadrupole_coupling_size_MHz": 0.219, "highest_NQR_line_MHz": 0.176}, "H6": {"Vzz_1e21_V_per_m2": 2.78, "asymmetry": 0.03, "isotope": "2H", "quadrupole_coupling_size_MHz": 0.192, "highest_NQR_line_MHz": 0.145}, "H7": {"Vzz_1e21_V_per_m2": 2.82, "asymmetry": 0.04, "isotope": "2H", "quadrupole_coupling_size_MHz": 0.195, "highest_NQR_line_MHz": 0.148}, "H8": {"Vzz_1e21_V_per_m2": 2.9, "asymmetry": 0.08, "isotope": "2H", "quadrupole_coupling_size_MHz": 0.2, "highest_NQR_line_MHz": 0.154}, "H9": {"Vzz_1e21_V_per_m2": 2.46, "asymmetry": 0.17, "isotope": "2H", "quadrupole_coupling_size_MHz": 0.17, "highest_NQR_line_MHz": 0.135}, "H10": {"Vzz_1e21_V_per_m2": 2.86, "asymmetry": 0.05, "isotope": "2H", "quadrupole_coupling_size_MHz": 0.197, "highest_NQR_line_MHz": 0.15}, "H11": {"Vzz_1e21_V_per_m2": 2.77, "asymmetry": 0.02, "isotope": "2H", "quadrupole_coupling_size_MHz": 0.191, "highest_NQR_line_MHz": 0.145}, "H12": {"Vzz_1e21_V_per_m2": 2.89, "asymmetry": 0.07, "isotope": "2H", "quadrupole_coupling_size_MHz": 0.2, "highest_NQR_line_MHz": 0.153}, "O1": {"Vzz_1e21_V_per_m2": 12.9, "asymmetry": 0.28, "isotope": "17O", "quadrupole_coupling_size_MHz": 7.96, "highest_NQR_line_MHz": 2.35}, "O2": {"Vzz_1e21_V_per_m2": -12.5, "asymmetry": 0.58, "isotope": "17O", "quadrupole_coupling_size_MHz": 7.74, "highest_NQR_line_MHz": 2.19}, "N": {"Vzz_1e21_V_per_m2": -8.07, "asymmetry": 0.48, "isotope": "14N", "quadrupole_coupling_size_MHz": 3.99, "highest_NQR_line_MHz": 3.47}, "Cl": {"Vzz_1e21_V_per_m2": 34.5, "asymmetry": 0.11, "Vzz_axis": "towards a neighbouring C", "isotope": "35Cl", "quadrupole_coupling_size_MHz": 68.1, "highest_NQR_line_MHz": 34.1}}}, "structure": {"cell": {"a": 6.824, "b": 7.11, "c": 13.761, "alpha": 78.1, "beta": 72.96, "gamma": 67.42}, "sites": [["C", "2i", 0.0394, 0.3974, 0.3919], ["C", "2i", 0.1349, -0.025, 0.2399], ["C", "2i", -0.0292, 0.7437, 0.8876], ["C", "2i", 0.1545, 0.1549, 0.183], ["C", "2i", 0.1125, 0.543, 0.3171], ["C", "2i", 0.006, 0.1081, 0.7765], ["C", "2i", 0.1149, 0.8259, 0.901], ["C", "2i", 0.135, 0.0096, 0.8483], ["C", "2i", 0.1936, 0.2155, 0.4244], ["C", "2i", 0.1929, 0.5658, 0.5643], ["C", "2i", 0.3389, 0.4987, 0.2792], ["C", "2i", 0.2846, 0.1041, 0.8627], ["C", "2i", 0.415, 0.1751, 0.3861], ["C", "2i", 0.4859, 0.3196, 0.3139], ["H", "2i", -0.0419, 0.6018, 0.931], ["H", "2i", 0.2235, 0.9012, 0.299], ["H", "2i", 0.2649, 0.2193, 0.195], ["H", "2i", 0.1349, 0.1061, 0.4806], ["H", "2i", 0.1925, 0.2846, 0.6935], ["H", "2i", 0.1961, 0.2657, 0.8742], ["H", "2i", 0.3558, 0.0266, 0.9275], ["H", "2i", 0.3978, 0.6051, 0.2209], ["H", "2i", 0.4034, 0.6571, 0.4631], ["H", "2i", 0.3408, 0.709, 0.7164], ["H", "2i", 0.419, 0.0984, 0.7949], ["H", "2i", 0.4676, 0.9659, 0.5881], ["O", "2i", 0.2407, 0.7057, 0.4919], ["O", "2i", 0.3405, 0.4132, 0.5922], ["N", "2i", 0.0368, 0.2847, 0.7186], ["Cl", "2i", 0.2807, 0.6845, -0.015]], "relaxed_in": "r²SCAN+rVV10", "starting_structure": "a measured one from the Crystallography Open Database"}, "ground_state": {"method": "r²SCAN+rVV10", "program": "dft", "energy_above_hull_meV_per_atom": 210, "magnetic_order": "none"}, "notes_on_the_results": {"notes": ["By Löwdin's projections, Cl's p orbital along the axis of Vzz holds 1.28 electrons, and the two across it 1.94 each on average. These counts move charge from anions to cations, so they compare only between sites with like neighbours, and to about 0.03 electron. In our tests such counts followed large changes of a gradient, but not always those of about 10%.", "Where the asymmetry is near 1, Vzz's sign and axis say little.", "The remaining notes are on the crystal's structure and ground state.", "The crystal's relaxation moved far from the starting structure."]}, "run_times": {"this_property": ["r²SCAN+rVV10 single point with electric field gradients (60 atoms, 80 k-points): 13 s on 16 vCPUs (AMD EPYC).", "r²SCAN+rVV10 single point (60 atoms, 80 k-points): 21 s on 16 vCPUs (AMD EPYC).", "Together these used 9.1 vCPU-minutes."]}}